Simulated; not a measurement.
{"formula": "Ba2Sb2Se5", "space_group": "P2_1", "property": "relaxed structure and formation energy", "method": {"name": "r²SCAN+rVV10", "program": "dft"}, "notes": ["A learned potential took the relaxation's first steps, and DFT finished it. No distortion of lower symmetry was looked for, except any that an order of spins or orbitals brings, so the crystal may be unstable against one.", "The values with spin–orbit coupling rest on a further run, with no atom moved. All the others leave it out.", "The hull is built from a list of measured and predicted phases of these elements, in the same method. Most of those were relaxed by a learned potential and then loosely by DFT, which in a few left the potential's cell as it was.", "A label such as Ba1 counts that element's sites, in the structure's order.", "The formation energy is relative to bcc Ba, rhombohedral Sb and trigonal Se.", "Our list of phases has no other structure of this formula, so none was compared.", "The gap in r²SCAN+rVV10 is typically 20 to 30% too narrow, by our tests."], "values": {"formation_energy_eV_per_atom": -1.264, "energy_above_hull_meV_per_atom": 3, "cohesive_energy_eV_per_atom": 3.88, "band_gap_eV": 1.24, "gap_is_direct": false, "least_direct_gap_eV": 1.37, "density_g_per_cm3": 5.37, "volume_Å3_per_atom": 31.35, "magnetic_order": "none", "formation_energy_with_spin_orbit_eV_per_atom": -1.26, "band_gap_with_spin_orbit_eV": 1.21, "least_direct_gap_with_spin_orbit_eV": 1.32, "dimensions_of_bonding": 3, "is_polar": true, "nearest_neighbours_Å": {"Sb–Se": 2.52, "Ba–Se": 3.29}, "neighbours": {"Ba1": "9 Se at 3.34 to 3.62 Å", "Ba2": "9 Se (8 at 3.34 to 3.62 and 1 at 4.12 Å)", "Ba3": "9 Se at 3.32 to 3.94 Å and 2 Sb at 3.92 and 3.95 Å", "Ba4": "9 Se at 3.29 to 4.14 Å and 2 Sb at 3.93 and 4.12 Å", "Sb1": "6 Se at 2.57 to 3.27 Å", "Sb2": "4 Se (3 at 2.60 to 2.67 and 1 at 3.37 Å) and 2 Sb at 3.04 and 3.09 Å [SbSe₄, with angles of 92 to 141°]", "Sb3 and Sb4": "4 Se (3 at 2.52 to 2.60 and 1 at 3.36 to 3.43 Å) and 1 Sb at 3.04 to 3.09 Å [SbSe₄, with angles of 87 to 164°; more Se from 3.75 Å]", "Se1": "3 Sb (1 at 2.67, 1 at 2.73 and 1 at 3.36 Å, the nearest two 89° apart) and 3 Ba (1 at 3.53, 1 at 3.62 and 1 at 4.12 Å)", "Se2, Se3 and Se8": "1 Sb at 2.52 to 2.57 Å and 4 Ba at 3.29 to 3.56 Å", "Se4": "3 Sb (1 at 2.66, 1 at 2.76 and 1 at 3.43 Å, the nearest two 89° apart) and 3 Ba (1 at 3.43, 1 at 3.63 and 1 at 4.14 Å)", "Se5 and Se9": "2 Sb (1 at 2.56 to 2.60 and 1 at 3.27 to 3.37 Å) and 4 Ba at 3.44 to 3.65 Å", "Se6 and Se10": "2 Sb (1 at 2.54 to 2.55 and 1 at 3.08 to 3.11 Å) and 3 Ba at 3.33 to 3.62 Å", "Se7": "1 Sb at 2.60 Å and 4 Ba at 3.38 to 3.94 Å"}, "lowest_mixture_of_other_formulas": [{"formula": "BaSb2Se4", "space_group": "P2_1/c", "share_of_atoms": 0.778, "formation_energy_eV_per_atom": -0.944, "structure_is_from": "the Materials Project"}, {"formula": "BaSe", "space_group": "Fm-3m", "share_of_atoms": 0.222, "formation_energy_eV_per_atom": -2.395, "structure_is_from": "the Materials Project"}], "energy_above_that_mixture_meV_per_atom": 3}, "structure": {"cell": {"a": 9.585, "b": 12.673, "c": 10.418, "beta": 116.89}, "sites": [["Ba", "2a", 0.0758, 0, 0.155], ["Ba", "2a", 0.1693, 0.3467, 0.3517], ["Ba", "2a", 0.3136, 0.8438, 0.6443], ["Ba", "2a", 0.4203, 0.5094, 0.8547], ["Sb", "2a", 0.1381, 0.1935, 0.7445], ["Sb", "2a", 0.2513, 0.6606, 0.2457], ["Sb", "2a", 0.2814, 0.774, 0.9965], ["Sb", "2a", 0.4673, 0.0767, 0.4906], ["Se", "2a", 0.0293, 0.2341, 0.9407], ["Se", "2a", 0.077, 0.3776, 0.6291], ["Se", "2a", 0.1275, 0.6762, 0.759], ["Se", "2a", 0.1482, 0.6066, 0.4349], ["Se", "2a", 0.2007, 0.9605, 0.8949], ["Se", "2a", 0.2156, 0.0881, 0.5143], ["Se", "2a", 0.2808, 0.484, 0.1323], ["Se", "2a", 0.3824, 0.177, 0.2581], ["Se", "2a", 0.4438, 0.8876, 0.3857], ["Se", "2a", 0.4481, 0.269, 0.9936]], "relaxed_in": "r²SCAN+rVV10", "before_relaxation": {"source": "a guess, made by putting other elements into another crystal's structure, and relaxing or resizing it with learned potentials", "space_group": "P2_1", "cell": {"a": 9.729, "b": 12.803, "c": 10.528, "beta": 117.14}, "sites": [["Ba", "2a", 0.076, 0, 0.1564], ["Ba", "2a", 0.168, 0.3433, 0.3514], ["Ba", "2a", 0.3133, 0.8418, 0.6439], ["Ba", "2a", 0.4203, 0.5079, 0.851], ["Sb", "2a", 0.1339, 0.1928, 0.7448], ["Sb", "2a", 0.2496, 0.6579, 0.2471], ["Sb", "2a", 0.2863, 0.7728, 0.9984], ["Sb", "2a", 0.4652, 0.0729, 0.4909], ["Se", "2a", 0.0279, 0.2341, 0.9363], ["Se", "2a", 0.0768, 0.3736, 0.6274], ["Se", "2a", 0.1306, 0.676, 0.7626], ["Se", "2a", 0.1461, 0.6055, 0.4327], ["Se", "2a", 0.2024, 0.9575, 0.9003], ["Se", "2a", 0.2166, 0.0848, 0.5125], ["Se", "2a", 0.2698, 0.4834, 0.1327], ["Se", "2a", 0.3846, 0.1744, 0.2614], ["Se", "2a", 0.4436, 0.887, 0.3865], ["Se", "2a", 0.4501, 0.2707, 0.9966]]}}, "notes_on_the_results": {"notes": ["Through its 9 Se, each Ba shares faces with 5 Ba and 1 Sb, edges with 4 to 6 Sb, and corners with 8 Ba and 1 to 4 Sb. Through its 6 Se, Sb1 shares edges with 8 Ba and 1 Sb, and corners with 4 Ba and 5 Sb (Sb–Se–Sb 128 to 171°). Through its 4 Se, Sb2 shares edges with 4 Ba and 1 Sb, and corners with 6 Ba and 3 Sb (Sb–Se–Sb 58 to 153°). Through their 4 Se, Sb3 and Sb4 each share faces with 2 Ba, edges with 4 Ba, and corners with 4 Sb (Sb–Se–Sb 58 to 171°).", "The relaxed crystal is itself among the listed phases, one built by analogy with a form of Ba₂As₂Se₅.", "No moments survive from a start with parallel spins.", "The band gap is indirect, from Γ to a point near k = (0.51, 0.42, −0.07). The least direct gap lies at a point near k = (0.56, 0.07, −0.26). Here k is in the reciprocal axes of the conventional cell."], "on_the_method": {"known_error": "On compounds with a large volume per atom in our tests, it missed measured formation enthalpies by 0.06 eV per atom and volumes by 1.7% on average. Its competing phases and elements may have used any of our builds. Put on one zero, their energies agreed within 0.13 meV per atom in nine of ten, but about one magnetic run in fifty ended in another state."}}, "run_times": {"relaxation_and_ground_state": ["The learned potential PET-MAD, first guess at the structure, which DFT may not use (36 atoms): 10 s on 4 vCPUs (Intel Xeon).", "r²SCAN+rVV10 single point, 3 runs (36 atoms): from 8 s (8 k-points) to 46 s (12 k-points, spin-polarised) on 16 vCPUs, summing to 99 s.", "r²SCAN+rVV10 relaxation (36 atoms, 12 k-points, 7 steps): 27 s on 16 vCPUs (AMD EPYC).", "r²SCAN+rVV10 single point with band energies, 3 runs (36 atoms, 12 k-points): from 62 s (bands at 43 k-points) to 1.9 min (bands at 35 k-points) on 16 vCPUs, summing to 4.2 min.", "r²SCAN+rVV10+SOC single point with band energies (36 atoms, 8 k-points, bands at 15 k-points): 87 s on 16 vCPUs (AMD EPYC).", "Together these used 2.1 vCPU-hours."]}}